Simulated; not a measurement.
{"fragment": "HCOO", "formula": "CHO2", "covered_by": "CH2CHCHCH2*, 2 in the cell, or 2.0 a nm²", "face": "Ru(0001)", "about": "Part of a network of reactions for the thermal atomic layer deposition of Ru on itself. The slab was cut from the crystal at rev-vdW-DF2's lattice (a = 2.711, c = 4.276 Å), and is 6.4 Å thick, with its lowest 50% of atoms held. In rev-vdW-DF2's tests of this slab with Cl, CO and an adatom, a finer k-mesh than the energies' moved an energy of adsorption by up to 0.01 eV (0.5%), a wider cell (where the site was the same) by 0.01 eV (0.6%), and more held layers by 0.07 eV (3.3%), where the percentages are of those energies' mean size.", "method": "Plane-wave PAW DFT in our DFT code. rev-vdW-DF2 made the structures and vibrations, from starts that learned potentials proposed, and r²SCAN+rVV10, optB88-vdW and RPBE are single points on those structures. optB88-vdW is close kin to rev-vdW-DF2, so their agreement shows little. RPBE has no dispersion, so it binds large fragments too weakly, to the slab and to each other. A star marks what is adsorbed. Energies are electronic, with no zero-point energy unless they say so. PET-MAD ran with D3 dispersion. The slab is Ru64, with its lowest 32 atoms held, in a cell of 1.02 nm² by 22.5 Å, with a dipole correction. Its k-mesh is 2×2 shifted for structures and 3×3 shifted for energies, which are extrapolated from a Gaussian smearing of 0.2 eV. Each energy had a search for lower electronic states. rev-vdW-DF2's also tested for a magnet, and the other methods have spin only where it found one. In a bond or a structure the slab's atoms are marked (s) and the layer's (l), and z is from the slab's highest atom under the layer alone. Atoms count as bonded within 1.22 times the sum of their covalent radii plus 0.1 Å, and hollows of different stacking aren't told apart. Wavenumbers are with the slab held still, so by the reduced mass the stretch of a bond to one of its atoms is too low, by up to about half where that atom is much the lighter. The layer is held still too, so the stretch of a heavy atom's bond to one of its light atoms can be several times too low. The layer's copies are spectators, and whatever the equation names is added to them. Every structure has that same count, which stay whole on the slab but are arranged anew, and its energy is taken against the layer alone, as its own search arranged it, which needn't be the lowest way. What is added can squeeze the spectators into the rest of a small cell, which can cost more than on a wide face at this coverage. Only a metal atom that is added, bare or in a complex, may bond to spectators, and not if one of its ligands is their like. Any other bond to one counts as another species, and so as another step. Whether such a layer would form, or last at a process's temperature, isn't tested here.", "the_layer_alone_in_rev-vdW-DF2": {"copies_by_their_bonds": {"C to 1 Ru (×2); C to 2 Ru; C to 3 Ru": 2}}, "known_errors": ["Against 9 binding energies of H, O and small molecules on Ru, Rh and Ir, derived from measurements, the mean absolute error was 0.33 eV (29% of the mean size) in rev-vdW-DF2, 0.49 (43%) in r²SCAN+rVV10, 0.33 (29%) in optB88-vdW and 0.29 (25%) in RPBE. In rev-vdW-DF2, all of them were too strong. RPBE's error is mostly that of NH₃ and two alkanes, which it binds too weakly or not at all. In rev-vdW-DF2, 7 differences between them of over 0.2 eV (0.61 on average) were 25% off, and 100% had the right sign. So rev-vdW-DF2 missed our pass mark (0.2 eV and 25%, with differences under 50% off and 85% right in sign). Trends between faces are barely tested. No measured case had a halogen, a precursor or a large ligand, or was on Mo or a compound.", "That check is of clean faces. Among spectators only two values were checked, water's binding among O on Ru and CO's barrier to burning among O on Rh (with 0.44 of a layer, against the measured 0.5), and the mean absolute error was 0.18 eV (20% of the mean size) in rev-vdW-DF2, 0.33 (37%) in r²SCAN+rVV10, 0.18 (21%) in optB88-vdW and 0.27 (30%) in RPBE. These are too few for a pass.", "A lower arrangement may exist. A fragment that is no step's reactant has seldom had such a start.", "Of 161 random states and tops on covered faces, a search twice as long from another seed found one lower by over 0.1 eV for 29 (18%), by 1.12 eV at most, and only a higher one for 25. It found one for 1 of the 2 that had none.", "In 14 random cases with no spin in the narrower cells, VASP's r²SCAN+rVV10 gave the saddles' heights over their two ends within 0.008 eV of this program's on average (1.0% of their mean size), and 0.04 eV at worst."], "search": "The learned potential PET-MAD relaxed 72 starts, and then 32 changes to the lowest. Some were set aside, as it bonded to a spectator (4 starts). Another learned potential relaxed the lowest again. DFT relaxed 4 of the proposed structures.", "reaction": "2 H2O(g) + CH4(g) → HCOO* + 3.5 H2(g)", "its_energy_eV": {"covered": {"rev-vdW-DF2": 0.69, "r²SCAN+rVV10": 0.76, "optB88-vdW": 0.49, "RPBE": 1.63, "range": "1.14 eV, 128% of their mean size (0.27 eV without RPBE)", "signs": "agree"}, "clean": {"rev-vdW-DF2": 0.67, "r²SCAN+rVV10": 0.73, "optB88-vdW": 0.54, "RPBE": 1.57}}, "rise_from_the_clean_face_eV": {"rev-vdW-DF2": 0.01, "r²SCAN+rVV10": 0.02, "optB88-vdW": -0.05, "RPBE": 0.06, "range": "0.11 eV, of values near zero (0.07 eV without RPBE)", "signs": "differ, but only by RPBE's"}, "in_rev-vdW-DF2": {"bonded": "O to 1 Ru (×2)", "bonded_on_the_clean_face": "O to 1 Ru (×2)", "bonds_to_the_slab_Å": {"O1–Ru(s)": [2.15], "O4–Ru(s)": [2.14]}, "own_bonds_Å": {"O1–C2": 1.26, "C2–H3": 1.11, "C2–O4": 1.27}, "bader_charge_e": -0.65, "bader_charges_e": {"O1": -1.13, "C2": 1.56, "H3": 0.05, "O4": -1.14}, "work_function_eV": {"the_layer_alone": 3.98, "with_it": 3.84}, "wavenumbers_cm-1": "94 129 137 290 315 325 740 948 1289 1326 1500 2916", "to_the_nearest_spectators_Å": ["O4–H(l) 2.64", "O4–H(l) 3.08"], "structure_Å": "O1 0.00 0.00 2.12; C2 -0.58 -0.97 2.67; H3 -0.63 -0.96 3.78; O4 -1.12 -1.98 2.11; Ru(s) 0.16 0.17 -0.01; Ru(s) -1.18 -2.16 -0.02; H(l) -0.46 -4.48 2.64; H(l) -4.17 -2.38 1.94"}, "run_times": ["a search for a fragment's layers with the learned potential PET-MAD (124 atoms): 1,649 s on 16 vCPUs (AMD EPYC).", "anneals by molecular dynamics, and relaxations with a learned potential, and not DFT (84 atoms): 85 s on one shared H100.", "relaxations with a learned potential, and not DFT, 2 runs (84 to 88 atoms): 1 s each on one shared H100.", "rev-vdW-DF2 relaxation of a slab in our DFT code, 8 runs (84 to 88 atoms): 66 to 270 s each on 16 vCPUs (AMD EPYC, Intel Xeon).", "rev-vdW-DF2 single point on a slab in our DFT code, with a search for lower electronic states, 4 runs (84 to 88 atoms): 41 to 842 s each on 16 vCPUs (AMD EPYC, Intel Xeon).", "a search for a fragment's poses with the learned potential PET-MAD (68 atoms): 210 s on 16 vCPUs (AMD EPYC).", "a search for a fragment's poses among spectators with the learned potential PET-MAD (88 atoms): 302 s on 16 vCPUs (AMD EPYC).", "r²SCAN+rVV10 single point on a slab in our DFT code, with a search for lower electronic states, 2 runs (84 to 88 atoms): 126 to 284 s each on 16 vCPUs (AMD EPYC, Intel Xeon).", "optB88-vdW single point on a slab in our DFT code, with a search for lower electronic states, 2 runs (84 to 88 atoms): 55 to 76 s each on 16 vCPUs (AMD EPYC).", "RPBE single point on a slab in our DFT code, with a search for lower electronic states, 2 runs (84 to 88 atoms): 61 to 71 s each on 16 vCPUs (Intel Xeon).", "rev-vdW-DF2 force constants of an adsorbate by finite differences in our DFT code (88 atoms): 1,252 s on 16 vCPUs (Intel Xeon)."]}